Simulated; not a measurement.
{"formula": "Cu2NiSn", "space_group": "P4/mmm", "property": "optical response and colour of a metal", "method": {"name": "r²SCAN", "program": "dft", "known_error": "In our tests on 21 metals, its reflectance near 633 nm missed the measured one by 4 percentage points in the median, but by 19 to 28 in copper, TiN and AuAl₂, and in an earlier test by 38 in VN."}, "notes": ["The spectrum is that of independent particles, without local fields or spin–orbit coupling. The free electrons' damping isn't calculated, but taken as 0.1 eV. The transitions between bands are smeared by 0.1 eV, and their lifetimes, which would smooth peaks and dips, are left out.", "A reflectance is a flat surface's at normal incidence, and the colour is that of its mirror reflection in daylight. They and ε are means over polarisations. The film is free-standing and has that mean ε, and the sunlight is AM1.5G. The sphere is far smaller than the wavelength, and a value for a range is a mean over photon energy.", "r²SCAN puts the filled d bands of Cu too high, so any transitions from them begin too low, in a true metal by some tenths of an eV.", "The lowest plasmon is taken as the first energy at which ε₁ rises through zero with an ε₂ under 2, or under 5 if that zero is sharp. The strongest peak of energy loss can lie far higher. Over 8 eV ε₁ often grazes zero, so the plasmon can be many eV wide, and another zero could have counted. Its energy hasn't been tested against measurement."], "values": {"unscreened_plasma_energy_of_free_electrons_eV": 7.16, "least_unscreened_plasma_energy_over_polarisations_eV": 6.51, "polarisation_of_plasmon_and_onset": "across c", "lowest_plasmon_eV": 15.87, "interband_onset_eV": null, "reflectance_percent": {"450 nm": 49, "550 nm": 56, "633 nm": 58, "650 nm": 59}, "permittivity_at_633_nm": {"ε1": -5.6, "ε2": 14}, "interband_ε2": {"0.5 eV": 31, "0.75 eV": 14, "1 eV": 7.0, "1.25 eV": 9.2, "1.5 eV": 14, "2 eV": 13, "3 eV": 9.5, "5 eV": 8.2}, "plasmonic_quality_−ε1/ε2_at_633_nm": 0.4, "colour_CIELAB": {"L*": 79, "a*": -2, "b*": 6, "C*": 6}, "sunlight_absorbed_by_an_opaque_piece_percent": 34, "daylight_through_a_10_nm_film_percent": 30, "width_of_hyperbolic_range_eV": 0.0, "absorption_of_a_small_sphere_in_water_um2_per_um3": {"400 to 700 nm": 21, "700 to 1350 nm": 6.3}, "mean_interband_ε2_from_800_to_2500_nm": 13}, "structure": {"cell": {"a": 3.703, "c": 3.919}, "sites": [["Cu", "2e", 0, 0.5, 0.5], ["Ni", "1a", 0, 0, 0], ["Sn", "1c", 0.5, 0.5, 0]], "relaxed_in": "r²SCAN", "starting_structure": "a calculated one from the Alexandria database"}, "ground_state": {"method": "r²SCAN", "program": "dft", "energy_above_hull_meV_per_atom": 107, "magnetic_order": "none"}, "notes_on_the_results": {"notes": ["The free electrons' plasma energy is 7.16 eV (7.5 across c and 6.5 along c). The plasmon is given for light polarised across c, where the crystal conducts best. That polarisation's ε₁ first rises through zero at 3.03 eV, but with an ε₂ of 9.4 that is too damped to count as a plasmon. The lowest zero that is sharp, or has little loss, is the plasmon at 15.87 eV.", "Up to 8 eV, the mean ε₂ of the transitions between bands has a local peak of 17 at 1.7 eV. For light polarised across c, the ε₂ of the transitions between bands is already over 1 at 0.3 eV, the lowest energy that is looked at, so no onset is given. A clear window, in which it stays under 1 just above the plasmon, is looked for only where the plasmon lies under 5 eV.", "At 633 nm, by axis, ε is −9.3 + 14i across c and 1.9 + 14i along c. Depending on the polarisation, it reflects 64% across c and 46% along c, a contrast of 18 points.", "The absorption of a small sphere of it in water has no strong, clear peak between 0.5 and 5 eV, but rises to 55 μm² per μm³ by 5 eV. The sphere's plasmon needs ε₁ near −3.5 and a small ε₂.", "From 4.30 eV to 5.31 eV, ε₁ is negative for one polarisation and positive for another, and that is the widest of several such stretches. But to count as hyperbolic it has to be larger in size than ε₂ in both, and no such range is 0.05 eV wide. Within that stretch it comes nearest at 5.21 eV, where ε is −1.7 + 8.0i across c and 2.5 + 11i along c."]}, "run_times": {"this_property": ["r²SCAN single point with independent-particle optics (4 atoms, 1,134 k-points, 567-point k-mesh for the optics, 59 bands, k·p interpolation between the k-points): 41 s on 4 vCPUs (Intel Xeon)."]}}